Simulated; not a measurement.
{"formula": "La2Pt4GaSi3", "space_group": "P-4m2", "property": "electric field gradients and quadrupole couplings", "method": {"name": "r²SCAN", "program": "our DFT code", "known_error": "In our tests on 74 crystals, 83 quadrupole couplings of various elements lay typically 10% from the measured ones, and within 25% four times in five, though small ones can be far off."}, "notes": ["The gradients are for atoms at rest. Vzz is the tensor's principal value of largest size. A coupling is the size of eQVzz/h, for the isotope's tabulated quadrupole moment Q (Stone, IAEA, INDC(NDS)-0833, 2021). A site's number counts its element's sites in the structure's order. The gradients are calculated with harder PAW data than usual, which can change the gradients at elements other than Pt by about a tenth.", "Spin–orbit coupling is left out, which can move the gradients at and beside Pt. In our tests it moved some heavy elements' by next to nothing, and Bi's in Bi₂Se₃ by over half."], "caution": "Some of these results are doubtful; see the notes after them.", "structure": {"cell": {"a": 4.314, "c": 9.977}, "sites": [["La", "2g", 0, 0.5, 0.2541], ["Pt", "1a", 0, 0, 0], ["Pt", "1b", 0.5, 0.5, 0], ["Pt", "2g", 0, 0.5, 0.6305], ["Ga", "1c", 0.5, 0.5, 0.5], ["Si", "1d", 0, 0, 0.5], ["Si", "2g", 0, 0.5, 0.8743]], "relaxed_in": "r²SCAN", "starting_structure": "a calculated one from the Alexandria database"}, "values": {"sites": {"La": {"Vzz_1e21_V_per_m2": 5.76, "asymmetry": 0.25, "isotope": "139La", "quadrupole_coupling_size_MHz": 28.7, "highest_NQR_line_MHz": 6.11}, "Ga": {"Vzz_1e21_V_per_m2": -4.67, "asymmetry": 0.0, "isotope": "69Ga", "quadrupole_coupling_size_MHz": 19.3, "highest_NQR_line_MHz": 9.66}, "Si1": {"Vzz_1e21_V_per_m2": -1.9, "asymmetry": 0.0}, "Si2": {"Vzz_1e21_V_per_m2": -0.64, "asymmetry": 0.11}}}, "ground_state": {"method": "r²SCAN", "program": "our DFT code", "energy_above_hull_meV_per_atom": 2, "magnetic_order": "none"}, "notes_on_the_results": {"notes": ["By Löwdin's projections, Pt1's d orbitals hold 8.98 electrons, and dxy + dx²−y² − (dxz + dyz)/2 − dz² is −0.02, with z along the axis of Vzz; Pt2's d orbitals hold 8.98 electrons, and dxy + dx²−y² − (dxz + dyz)/2 − dz² is −0.02, with z along the axis of Vzz; Pt3's d orbitals hold 8.93 electrons, and dxy + dx²−y² − (dxz + dyz)/2 − dz² is 0.00, with z along the axis of Vzz. These counts move charge from anions to cations, so they compare only between sites with like neighbours, and to about 0.03 electron. A positive imbalance makes Vzz more positive, but uneven p orbitals, which aren't counted, often outweigh it.", "The gradient at Pt1, Pt2 and Pt3 is what is left of large parts that cancel. In our repeats of gradients over 0.3 × 10²¹ V/m² that passed our other checks, our DFT code's and VASP's sizes differed by over a quarter at 3 of 36 sites of Pd and 12 of 55 of Pt.", "At La, Ga, Si1 and Si2, a coarser mesh of k-points may change the gradient by up to a quarter, or by 0.04 × 10²¹ V/m² where it is small."]}, "run_times": {"this_property": ["Our DFT code, r²SCAN single point with electric field gradients (10 atoms, 2,250 k-points, 800 eV cutoff): 86 s on 16 vCPUs (AMD EPYC).", "Our DFT code, r²SCAN single point with electric field gradients (10 atoms, 968 k-points, 800 eV cutoff): 2.3 min on 4 vCPUs (AMD EPYC).", "Our DFT code, r²SCAN single point (10 atoms, 486 k-points): 30 s on 4 vCPUs (AMD EPYC).", "Together these used 34 vCPU-minutes."]}}